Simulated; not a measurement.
{"formula": "IBr3Cl", "space_group": "P1", "property": "Bader charges", "method": {"name": "r²SCAN+rVV10, with Bader's analysis of the density", "program": "our DFT code", "known_error": "In our tests on over 100 crystals, our DFT code's and VASP's mean charges of an element differed by 0.01 e in the median, and by about 0.3 e at most, in perchlorates, where our DFT code's match a calculation with all the electrons."}, "notes": ["Sites are numbered by element in the order of the structure's list, and are given only where an element's atoms differ by 0.05 e or more.", "A Bader charge is not an oxidation state: in a salt it's usually smaller, and in an alloy it also counts how the atoms share the space.", "Our own script averages the atoms' charges, and gives any maximum of the density on a bond between two like atoms of a non-metal or metalloid to those atoms.", "The values leave out spin–orbit coupling.", "The remaining notes are on the crystal's structure and ground state.", "With spin–orbit coupling a gap in r²SCAN+rVV10 is usually too narrow, so it needn't be nearer the real one than the gap without."], "caution": "The crystal's structure or ground state is in some doubt; see the notes after the results.", "structure": {"cell": {"a": 4.102, "b": 7.743, "c": 11.263, "alpha": 106.66, "beta": 90.45, "gamma": 90.87}, "sites": [["I", "1a", 0, 0, 0], ["I", "1a", 0.4258, 0.4813, 0.4963], ["Br", "1a", -0.1987, 0.2382, 0.2054], ["Br", "1a", 0.2286, 0.7815, 0.7902], ["Br", "1a", 0.2551, 0.3168, 0.9525], ["Br", "1a", 0.4577, 0.2437, 0.7421], ["Br", "1a", 0.9908, 0.7758, 0.2893], ["Br", "1a", 1.1631, 0.807, 0.4977], ["Cl", "1a", 0.6604, 0.1962, 0.5209], ["Cl", "1a", 0.7543, 0.7385, 0.0592]], "relaxed_in": "r²SCAN+rVV10", "starting_structure": "a calculated one from the Alexandria database"}, "values": {"mean_charges_e": {"I": 0.63, "Br": -0.1, "Cl": -0.32}, "charges_of_unlike_sites_e": {"I1": 0.89, "I2": 0.37, "Br1": -0.34, "Br2": -0.35, "Br3": -0.07, "Br4": 0.1, "Br5": 0.06, "Br6": -0.01}, "mean_basin_volumes_Å3": {"I": 33.5, "Br": 35.3, "Cl": 29.5}}, "ground_state": {"method": "r²SCAN+rVV10", "program": "our DFT code", "energy_above_hull_meV_per_atom": 63, "magnetic_order": "none"}, "notes_on_the_results": {"notes": ["The remaining notes are on the crystal's structure and ground state.", "The crystal's relaxation moved far from the starting structure.", "In our tests on crystals of molecules, so narrow a gap in r²SCAN+rVV10 was typically 25 to 40% narrower than HSE06's, which may itself be too narrow."]}, "run_times": {"this_property": ["Our DFT code, r²SCAN+rVV10 single point with Bader charges (10 atoms, 120 k-points): 18 s on 16 vCPUs (Intel Xeon)."]}}